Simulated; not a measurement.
{"formula": "KCa2PuO6", "space_group": "R3", "property": "relaxed structure and formation energy", "method": {"name": "r²SCAN", "program": "dft", "known_error": "On compounds of Pa to Cm in our tests, with or without rVV10, it missed over 50 measured formation enthalpies by 0.07 to 0.08 eV per atom and 147 volumes by 2.2% on average."}, "notes": ["A learned potential took the relaxation's first steps, and DFT finished it. No distortion of lower symmetry was looked for, except any that an order of spins or orbitals brings, so the crystal may be unstable against one.", "The values with spin–orbit coupling rest on a further run, with no atom moved and the spins started along c. All the others leave it out. With Pa to Cm we haven't tested the coupling's effect on the formation energy against measurement, and it can differ much between functionals and between programs.", "The hull is built from a list of measured and predicted phases of these elements, in the same method. Most of those were relaxed by a learned potential and then loosely by DFT, which in a few left the potential's cell as it was.", "In our tests the cohesive energies of Th to Cm missed by up to 1 eV per atom.", "The density takes Pu's mass number as 244.", "A label such as Ca1 counts that element's sites, in the structure's order.", "The formation energy is relative to bcc K, fcc Ca, distorted δ-Pu (not its usual form, antiferromagnetic in r²SCAN, unlike the real metal) and O₂ molecules.", "Our list of phases has no other structure of this formula, so none was compared.", "A partly filled 5f shell has several states in r²SCAN, and a calculation can end in one that is up to 0.1 eV per atom above the lowest, with another gap and another ranking of the magnetic orders.", "The moments on plutonium are the spins alone, without the orbital moment, which opposes the spin and is usually as large or larger. The real moments on plutonium, and their order, may be quite different, or they may vanish.", "Plutonium has no stable isotope, so this crystal is radioactive.", "With spin–orbit coupling a gap in r²SCAN is usually too narrow, so it needn't be nearer the real one than the gap without.", "r²SCAN can choose the wrong magnetic order, or give one to a crystal that really has none."], "caution": "Some of these results are doubtful; see the notes after them.", "values": {"formation_energy_eV_per_atom": -2.743, "energy_above_hull_meV_per_atom": 28, "cohesive_energy_eV_per_atom": 5.27, "band_gap_eV": 2.25, "gap_is_direct": false, "least_direct_gap_eV": 2.29, "density_g_per_cm3": 4.85, "volume_Å3_per_atom": 15.72, "magnetic_order": "ferromagnetic", "kind_of_order_is_decided_in_this_method": false, "net_moment_μB_per_formula_unit": 1.0, "formation_energy_with_spin_orbit_eV_per_atom": -2.808, "band_gap_with_spin_orbit_eV": 1.74, "dimensions_of_bonding": 3, "is_polar": true, "nearest_neighbours_Å": {"Pu–O": 1.99, "Ca–O": 2.29, "K–O": 2.54}, "neighbours": {"K": "6 O (3 at 2.54 and 3 at 2.86 Å) [KO₆ octahedron, uneven bonds, angles 77 to 107°]", "Ca1": "6 O (3 at 2.29 and 3 at 2.44 Å)", "Ca2": "6 O (3 at 2.33 and 3 at 2.50 Å)", "Pu": "6 O (3 at 1.99 and 3 at 2.03 Å) [PuO₆ octahedron, angles 85 to 96°]", "O1": "1 Pu at 2.03 Å, 2 Ca at 2.33 and 2.44 Å and 1 K at 2.86 Å", "O2": "1 Pu at 1.99 Å, 2 Ca at 2.29 and 2.50 Å and 1 K at 2.54 Å"}, "shortest_distances_of_other_pairs_Å": {"Ca–Pu": 3.21, "K–Ca": 3.31}, "lowest_mixture_of_other_formulas": [{"formula": "Ca3PuO6", "space_group": "R-3", "share_of_atoms": 0.632, "formation_energy_eV_per_atom": -3.146, "structure_is_by_analogy": true}, {"formula": "K4CaPu3O12", "space_group": "Im-3m", "share_of_atoms": 0.21, "formation_energy_eV_per_atom": -2.662, "structure_is_by_analogy": true}, {"formula": "KO2", "space_group": "P2_1/c", "share_of_atoms": 0.095, "formation_energy_eV_per_atom": -0.941, "structure_is_from": "the Materials Project"}, {"formula": "K5PuO6", "space_group": "C2/m", "share_of_atoms": 0.063, "formation_energy_eV_per_atom": -2.114, "structure_is_from": "Alexandria"}], "energy_above_that_mixture_meV_per_atom": 28}, "structure": {"cell": {"a": 5.891, "c": 15.695}, "sites": [["K", "3a", 0, 0, 0], ["Ca", "3a", 0, 0, 0.211], ["Ca", "3a", 0, 0, 0.731], ["Pu", "3a", 0, 0, 0.5262], ["O", "9b", 0.0405, 0.3675, 0.1269], ["O", "9b", 0.0903, 0.7021, 0.2725]], "relaxed_in": "r²SCAN", "before_relaxation": {"source": "a calculated one from the Alexandria database", "space_group": "R3", "cell": {"a": 5.943, "c": 15.924}, "sites": [["K", "3a", 0, 0, 0], ["Ca", "3a", 0, 0, 0.212], ["Ca", "3a", 0, 0, 0.732], ["Pu", "3a", 0, 0, 0.5275], ["O", "9b", 0.0396, 0.3687, 0.1286], ["O", "9b", 0.0911, 0.7036, 0.2735]]}}, "notes_on_the_results": {"notes": ["The lowest orders that were compared lie within 1 meV per magnetic atom of each other, so in this method the crystal would order only below about 10 K, if at all, unless other pairs of spins couple more strongly.", "Through its 6 O, Ca1 shares edges with 3 Pu, and corners with 6 Ca (Ca–O–Ca 119 to 139°). Through its 6 O, Ca2 shares a face with 1 Pu, and corners with 6 Ca (Ca–O–Ca 119 to 139°) and 3 Pu. Through its 6 O, Pu shares a face with 1 Ca, edges with 3 Ca, and corners with 3 Ca. That count leaves out K.", "The magnetic order is undecided, since the lowest states are too close to rank with confidence.", "The band gap runs from the top of the valence bands at the zone-boundary point k = (0, 0, 1.5) in the minority spin to the bottom of the conduction bands at a point near k = (0.31, −0.06, 0.93) in the other. The least direct gap within one spin lies at a point near k = (0, 0, 1.29). r²SCAN puts the filled 5f levels of plutonium too high and the empty ones too low, so the real gap may be much wider than r²SCAN's, as it was by 1.5 to 2 eV in our tests of three dioxides. Here k is in the reciprocal axes of the conventional cell."]}, "run_times": {"relaxation_and_ground_state": ["The learned potential PET-OMat, first guess at the structure, which DFT may not use (10 atoms): 9 s on 4 vCPUs (AMD EPYC).", "r²SCAN single point, 5 runs: from 8 s (10 atoms, 50 k-points, light settings) to 49 s (20 atoms, 25 k-points, spin-polarised, light settings) on 4 vCPUs (Intel Xeon), summing to 2.0 min.", "r²SCAN single point, 9 runs (spin-polarised): from 10 s to 68 s (both of those: 20 atoms, 32 k-points, light settings) on 16 vCPUs, summing to 4.5 min.", "r²SCAN relaxation (10 atoms, 4×4×4 k-mesh, spin-polarised, 7 steps): 55 s on 16 vCPUs (Intel Xeon).", "r²SCAN single point with band energies, 2 runs (10 atoms, 392 k-points, spin-polarised): 16 s (bands at 41 k-points) and 45 s (bands at 81 k-points) on 16 vCPUs.", "r²SCAN single point with band energies (10 atoms, 50 k-points, bands at 15 k-points, spin-polarised): 38 s on 4 vCPUs (Intel Xeon).", "r²SCAN+SOC single point with band energies, 2 runs (10 atoms, 50 k-points): 25 s (bands at 15 k-points) and 63 s (with a search for the band edges over many further k-points) on 16 vCPUs.", "Together these used 2.3 vCPU-hours."]}}